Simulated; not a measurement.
{"formula": "BaPdInSn", "space_group": "R3m", "property": "relaxed structure and formation energy", "method": {"name": "r²SCAN", "program": "dft", "known_error": "On alloys and other crystals with few anions or none in our tests, it missed measured formation enthalpies by 0.05 eV per atom and volumes by 1.5% on average. Its competing phases and elements may have used any of our builds. Put on one zero, their energies agreed within 0.13 meV per atom in nine of ten, but about one magnetic run in fifty ended in another state."}, "notes": ["A learned potential took the relaxation's first steps, and DFT finished it. No distortion of lower symmetry was looked for, except any that an order of spins or orbitals brings, so the crystal may be unstable against one.", "The values with spin–orbit coupling rest on a further run, with no atom moved. All the others leave it out.", "The hull is built from a list of measured and predicted phases of these elements, in the same method. Most of those were relaxed by a learned potential and then loosely by DFT, which in a few left the potential's cell as it was.", "In our tests the cohesive energies of 22 transition metals missed by 0.4 eV per atom on average, and a compound carries its elements' errors in proportion.", "The states at the Fermi level are averaged over about 0.1 eV.", "Our list of phases has no other structure of this formula, so none was compared.", "r²SCAN puts grey tin, the reference for Sn, about 0.1 eV per atom too far below white tin, the metal (against the real difference in Mehl et al., arXiv:2010.07168). So a metal's formation energy can be about 0.1 eV too high for each Sn atom, as our fit to measured intermetallics also finds, with a wide scatter. That changes its energy above the hull only where elemental Sn is a competing phase."], "values": {"formation_energy_eV_per_atom": -0.664, "energy_above_hull_meV_per_atom": 66, "cohesive_energy_eV_per_atom": 3.61, "band_gap_eV": 0.0, "states_at_fermi_level_per_eV_per_atom": 0.5, "unenhanced_sommerfeld_coefficient_mJ_per_K2_per_mol_of_atoms": 1.18, "density_g_per_cm3": 6.71, "volume_Å3_per_atom": 29.51, "magnetic_order": "none", "formation_energy_with_spin_orbit_eV_per_atom": -0.664, "band_gap_with_spin_orbit_eV": 0.0, "states_at_fermi_level_with_spin_orbit_per_eV_per_atom": 0.5, "dimensions_of_bonding": 3, "is_polar": true, "nearest_neighbours_Å": {"Pd–In": 2.76, "Pd–Sn": 2.83, "Ba–Pd": 3.33}, "neighbours": {"Ba": "4 Pd (1 at 3.33 and 3 at 4.02 Å), 3 In at 3.57 Å and 4 Sn (3 at 3.61 and 1 at 3.91 Å)", "Pd": "3 In at 2.76 Å, 3 Sn at 2.83 Å and 4 Ba (1 at 3.33 and 3 at 4.02 Å)", "In": "3 Pd at 2.76 Å, 3 Sn at 3.10 Å and 3 Ba at 3.57 Å", "Sn": "3 Pd at 2.83 Å, 3 In at 3.10 Å and 4 Ba (3 at 3.61 and 1 at 3.91 Å)"}, "lowest_mixture_of_other_formulas": [{"formula": "BaPdIn2Sn", "space_group": "I4mm", "share_of_atoms": 0.625, "formation_energy_eV_per_atom": -0.671, "structure_is_from": "OQMD"}, {"formula": "BaPdSn", "space_group": "P2_1/c", "share_of_atoms": 0.375, "formation_energy_eV_per_atom": -0.83, "structure_is_from": "OQMD"}], "energy_above_that_mixture_meV_per_atom": 66}, "structure": {"cell": {"a": 4.641, "c": 18.983}, "sites": [["Ba", "3a", 0, 0, 0], ["Pd", "3a", 0, 0, 0.1754], ["In", "3a", 0, 0, 0.5425], ["Sn", "3a", 0, 0, 0.7941]], "relaxed_in": "r²SCAN", "before_relaxation": {"source": "a calculated one from the Alexandria database", "space_group": "R3m", "cell": {"a": 4.708, "c": 18.742}, "sites": [["Ba", "3a", 0, 0, 0], ["Pd", "3a", 0, 0, 0.1774], ["In", "3a", 0, 0, 0.5428], ["Sn", "3a", 0, 0, 0.7943]]}}, "notes_on_the_results": {"notes": ["The formation energy is relative to bcc Ba, fcc Pd (ferromagnetic in r²SCAN, unlike the real metal; the moments lower that metal by about 10 meV per Pd atom), tetragonal In and grey Sn.", "No moments survive from a start with parallel spins."]}, "run_times": {"relaxation_and_ground_state": ["The learned potential PET-MAD, first guess at the structure, which DFT may not use (4 atoms): 11 s on 4 vCPUs (Intel Xeon).", "r²SCAN single point, 3 runs (4 atoms): from 7 s (320 k-points, light settings) to 21 s (320 k-points, spin-polarised, light settings) on 4 vCPUs (Intel Xeon), summing to 37 s.", "r²SCAN relaxation (4 atoms, 320 k-points, 6 steps): 17 s on 4 vCPUs (Intel Xeon).", "r²SCAN relaxation (4 atoms, 1,960 k-points, 6 steps): 17 s on 16 vCPUs (Intel Xeon).", "r²SCAN single point with band energies (4 atoms, 500 k-points, bands at 196 k-points): 20 s on 4 vCPUs (Intel Xeon).", "r²SCAN single point with density of states (4 atoms, 1,323 k-points): 45 s on 4 vCPUs (Intel Xeon).", "r²SCAN+SOC single point with density of states (4 atoms, 1,323 k-points): 10 s on 16 vCPUs (AMD EPYC).", "Together these used 16 vCPU-minutes."]}}